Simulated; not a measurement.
{"formula": "La5AgTe8", "space_group": "I-4", "property": "band gap", "method": {"name": "HSE06, without phonons or spin–orbit coupling, but for the values that name the coupling", "program": "dft", "known_error": "In our tests on 80 compounds of Cu or Ag, HSE06 missed the measured gap by 0.35 eV on average, and was usually too narrow."}, "notes": ["The change that spin–orbit coupling makes to the gap is from HSE06 made self-consistent with it."], "values": {"band_gap_eV": 1.59, "gap_type": "direct", "valence_top_at": "Γ", "conduction_bottom_at": "Γ", "least_direct_gap_eV": 1.59, "band_gap_with_spin_orbit_eV": 1.29, "least_direct_gap_with_spin_orbit_eV": 1.29}, "structure": {"cell": {"a": 9.544, "c": 9.797}, "sites": [["Ag", "2a", 0, 0, 0], ["La", "2c", 0, 0.5, 0.25], ["La", "8g", 0.1267, 0.2518, 0.6318], ["Te", "8g", 0.0682, 0.313, 0.9571], ["Te", "8g", 0.0784, 0.1796, 0.3136]], "relaxed_in": "r²SCAN+rVV10", "starting_structure": "a calculated one from the Alexandria database"}, "ground_state": {"method": "r²SCAN+rVV10", "program": "dft", "energy_above_hull_meV_per_atom": 35, "band_gap_eV": 1.33, "band_gap_with_spin_orbit_eV": 1.08, "magnetic_order": "none"}, "run_times": {"this_property": ["HSE06 single point with band energies (14 atoms, 32 k-points, bands at 1 k-point): 46 s on 16 vCPUs (AMD EPYC).", "HSE06 single point (14 atoms, 2×2×2 k-mesh): 12 s on 16 vCPUs (AMD EPYC).", "HSE06+SOC single point (14 atoms, 2×2×2 k-mesh): 78 s on 16 vCPUs (AMD EPYC).", "Together these used 36 vCPU-minutes."]}}